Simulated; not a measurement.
{"series": "Monolayers with Ni on the site of a cation beside H as an adatom", "what_changes": "the host", "about": "These values are gathered from the members' own records, and the series may have further members that aren't given here. A pair of members is compared in the methods that have both. The methods disagree on it if two put it in opposite orders, each by more than any stated margin, and it's otherwise too close to tell if one is within that margin. Signs are counted likewise. A percentage is null where the mean size is within the margin. Agreement between methods doesn't show that they're right.", "quantities": [{"quantity": "the neutral defect's formation energy, with every element from its own phase, in eV", "methods_and_checks": ["Plane-wave DFT, of single defects or pairs in free-standing monolayers, in cells of 72 to 252 sites at Γ, with no spin–orbit coupling. Each charge's lowest shape and spin was searched for, and charged cells are corrected to a lone defect. HSE06, r²SCAN+rVV10 and rev-vdW-DF2 are relaxed on their own lattices. The screened hybrid, whose exact exchange follows the sheet's screening, is a single point on HSE06's structure. X_Y is X on a site of Y, v a vacancy, ad an adatom and i an interstitial. The levels missed their lab check, by about 15% of the gap against 12 that were measured on substrates, and ordered those no better than chance. HSE06's type of doping was right in 24 of 26 cases. No formation energy was checked against a measurement."], "members": [{"member": "Ni_Mo–H_ad in MoS₂", "note": "Its reservoir is a metal that HSE06 suits poorly.", "HSE06": 4.31, "r²SCAN+rVV10": 4.02, "rev-vdW-DF2": 4.02}, {"member": "Ni_W–H_ad in WS₂", "note": "Its reservoir is a metal that HSE06 suits poorly. At the charge 0, r²SCAN+rVV10 has another shape or spin than HSE06, and rev-vdW-DF2 starts from that.", "HSE06": 4.28, "r²SCAN+rVV10": 4.01, "rev-vdW-DF2": 4.01}, {"member": "Ni_W–H_ad in WSe₂", "note": "Its reservoir is a metal that HSE06 suits poorly.", "HSE06": 3.46, "r²SCAN+rVV10": 3.22, "rev-vdW-DF2": 3.18}, {"member": "Ni_Mo–H_ad in MoSe₂", "note": "Its reservoir is a metal that HSE06 suits poorly.", "HSE06": 3.64, "r²SCAN+rVV10": 3.45, "rev-vdW-DF2": 3.4}, {"member": "Ni_Mo–H_ad in MoTe₂", "note": "Its reservoir is a metal that HSE06 suits poorly.", "HSE06": 2.3, "r²SCAN+rVV10": 2.28, "rev-vdW-DF2": 2.22}, {"member": "Ni_Pt–H_ad in PtSe₂", "note": "Its reservoir is a metal that HSE06 suits poorly.", "HSE06": 0.88, "r²SCAN+rVV10": 0.82, "rev-vdW-DF2": 0.93}, {"member": "Ni_Pd–H_ad in PdSe₂", "note": "Its reservoir is a metal that HSE06 suits poorly.", "HSE06": 1.44, "r²SCAN+rVV10": 1.15, "rev-vdW-DF2": 1.15}, {"member": "Ni_Pd–H_ad in PdS₂", "note": "Its reservoir is a metal that HSE06 suits poorly.", "HSE06": 1.19, "r²SCAN+rVV10": 0.88, "rev-vdW-DF2": 0.9}], "agreement": {"margin": 0.1, "all methods": {"on_each_member's_sign": {"agree": 8, "disagree": 0}, "on_each_pair's_order": {"agree": 26, "disagree": 0, "too_close_to_tell": 2}}, "r²SCAN+rVV10 against HSE06": {"on_each_member's_sign": {"agree": 8, "disagree": 0}, "on_each_pair's_order": {"agree": 26, "disagree": 0, "too_close_to_tell": 2}, "mean_difference": -0.209, "mean_absolute_difference_as_percent_of_the_mean_size": 7.8, "mean_absolute_difference_in_changes_between_members_as_percent_of_their_mean_size": 7.4}, "rev-vdW-DF2 against HSE06": {"on_each_member's_sign": {"agree": 8, "disagree": 0}, "on_each_pair's_order": {"agree": 26, "disagree": 0, "too_close_to_tell": 2}, "mean_difference": -0.211, "mean_absolute_difference_as_percent_of_the_mean_size": 8.3, "mean_absolute_difference_in_changes_between_members_as_percent_of_their_mean_size": 7.6}}}, {"quantity": "the (+1/0) level, in eV above the middle of each method's own gap"}, {"quantity": "the (0/-1) level, in eV above the middle of each method's own gap"}]}